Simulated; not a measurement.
{"formula": "C15H13ClN2O3", "space_group": "P-1", "property": "orbital make-up of the electronic states", "method": {"name": "r²SCAN+rVV10, with Löwdin's projections of the states", "program": "our DFT code", "known_error": "In our tests on 61 crystals, our DFT code and VASP agreed within 0.05 eV on a centre and 1 point on a share nine times in ten, but another choice of orbitals often changes a share by 10 to 60% of itself, and typically moves a centre by 0.1 eV, or by 0.3 for an early metal's d and 0.7 for a metal's p."}, "notes": ["Our DFT code projects the states on free atoms' orbitals, made orthogonal by Löwdin's method, and our own script averages over energy, so counts and shares are approximate.", "A shell's centre is the mean energy of the middle 80% of its filled states, over all its element's atoms, and its marks are the means around their 10% and 90% points. Its count includes its share of the bonds, so a formally empty shell has one too.", "Energies are from the valence-band top, and states are counted down to −12 eV. A shell may have gaps between its marks, so its centre is a mean and needn't be a level. Weight in a distant band can pull a mark far out, and the centre too.", "The shares of the highest filled and the lowest empty state are means over any states that are degenerate with them. Those within 0.3 eV can differ, since a flatter band nearby can outweigh that state.", "The rest of the states lies in shells that aren't named, such as most elements' outer s, or in no orbital, as between the atoms.", "The remaining notes are on the crystal's structure and ground state.", "In a crystal of molecules, the gap in r²SCAN+rVV10 was typically 35 to 45% narrower than by G₀W₀ in our tests."], "caution": "Some of these results are doubtful; see the notes after them.", "structure": {"cell": {"a": 5.006, "b": 10.504, "c": 12.612, "alpha": 87.04, "beta": 81.4, "gamma": 90.22}, "sites": [["C", "2i", 0.054, 0.3356, 0.4482], ["C", "2i", 0.0646, 0.3189, 0.9326], ["C", "2i", 0.067, 0.8626, 0.3938], ["C", "2i", 0.1029, 0.8356, 0.8816], ["C", "2i", 0.1231, 0.4349, 0.3659], ["C", "2i", 0.1207, 0.1307, 0.0466], ["C", "2i", 0.1414, 0.225, 0.6135], ["C", "2i", 0.1624, 0.6503, 0.9947], ["C", "2i", 0.1588, 0.7524, 0.5565], ["C", "2i", 0.1589, 0.408, 0.839], ["C", "2i", 0.1997, 0.3209, 0.5349], ["C", "2i", 0.2033, 0.2077, 0.9547], ["C", "2i", 0.216, 0.8513, 0.4784], ["C", "2i", 0.2455, 0.7262, 0.9024], ["C", "2i", 0.3134, 0.0491, 0.3237], ["H", "2i", 0.163, 0.8953, 0.8093], ["H", "2i", 0.2362, 0.5766, 0.1963], ["H", "2i", 0.231, 0.0446, 0.0612], ["H", "2i", 0.2554, 0.2143, 0.6798], ["H", "2i", 0.2718, 0.5643, 0.0108], ["H", "2i", 0.3024, 0.4942, 0.3671], ["H", "2i", 0.2403, 0.6669, 0.6831], ["H", "2i", 0.2668, 0.098, 0.3982], ["H", "2i", 0.3119, 0.1172, 0.2558], ["H", "2i", 0.364, 0.3873, 0.539], ["H", "2i", 0.3788, 0.9164, 0.4856], ["H", "2i", 0.4195, 0.6984, 0.8468], ["H", "2i", 0.5121, 0.0052, 0.3193], ["O", "2i", 0.1097, 0.956, 0.3151], ["O", "2i", 0.307, 0.7447, 0.6366], ["O", "2i", 0.3978, 0.4399, 0.8122], ["N", "2i", 0.0396, 0.5448, 0.2132], ["N", "2i", 0.0284, 0.548, 0.7081], ["Cl", "2i", 0.4769, 0.1577, 0.8657]], "relaxed_in": "r²SCAN+rVV10", "starting_structure": "a measured one from the Crystallography Open Database"}, "values": {"filled_shells": {"C 2p": {"electrons_per_atom": 2.7, "centre_eV": -5.37, "lower_mark_eV": -9.7, "upper_mark_eV": -1.4}, "H 1s": {"electrons_per_atom": 0.6, "centre_eV": -6.34, "lower_mark_eV": -10.4, "upper_mark_eV": -3.4}, "O 2p": {"electrons_per_atom": 4.5, "centre_eV": -4.5, "lower_mark_eV": -8.5, "upper_mark_eV": -1.3}, "N 2p": {"electrons_per_atom": 3.3, "centre_eV": -5.52, "lower_mark_eV": -10.5, "upper_mark_eV": -1.0}, "Cl 3p": {"electrons_per_atom": 5.0, "centre_eV": -3.73, "lower_mark_eV": -7.0, "upper_mark_eV": -1.7}}, "shares_within_0.3_eV_of_the_valence_band_top_percent": {"C 2p": 54, "N 2p": 22, "O 2p": 22, "H 1s": 1, "the rest": 1}, "shares_within_0.3_eV_of_the_conduction_band_bottom_percent": {"C 2p": 73, "O 2p": 11, "N 2p": 10, "H 1s": 1, "Cl 3p": 1, "the rest": 4}, "shares_of_the_highest_filled_state_percent": {"C 2p": 47, "N 2p": 30, "O 2p": 20, "H 1s": 1, "the rest": 2}, "shares_of_the_lowest_empty_state_percent": {"C 2p": 74, "O 2p": 12, "N 2p": 9, "Cl 3p": 1, "H 1s": 1, "the rest": 4}}, "ground_state": {"method": "r²SCAN+rVV10", "program": "our DFT code", "energy_above_hull_meV_per_atom": 282, "magnetic_order": "none"}, "notes_on_the_results": {"notes": ["What a shell has below the lowest energy that is counted, as in the 2s bands of N, O and F, is left out, so its count can be short. That limit may run through a band here, so the marks and centres of H 1s and N 2p may depend on it.", "The remaining notes are on the crystal's structure and ground state.", "Its volume ends 7% smaller than in the measured structure from which it began. The calculation leaves out thermal and zero-point expansion."]}, "run_times": {"this_property": ["Our DFT code, r²SCAN+rVV10 single point with density of states (68 atoms, 45 k-points, 330-point k-mesh for the density of states): 5.4 min on 16 vCPUs (Intel Xeon)."]}}